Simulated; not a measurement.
{"formula": "Yb3Co4Ge13", "space_group": "Pm-3n", "property": "electric field gradients and quadrupole couplings", "method": {"name": "r²SCAN", "program": "dft", "known_error": "In our tests on 74 crystals, 83 quadrupole couplings of various elements lay typically 10% from the measured ones, and within 25% four times in five, though small ones can be far off."}, "notes": ["The gradients are for atoms at rest. Vzz is the tensor's principal value of largest size. A coupling is the size of eQVzz/h, for the isotope's tabulated quadrupole moment Q (Stone, IAEA, INDC(NDS)-0833, 2021). A site's number counts its element's sites in the structure's order.", "Spin–orbit coupling is left out, which can move the gradients at and beside Yb. In our tests it moved some heavy elements' by next to nothing, and Bi's in Bi₂Se₃ by over half.", "The remaining notes are on the crystal's structure and ground state.", "r²SCAN binds trivalent Yb too weakly, by about 0.6 eV for each Yb atom beyond its usual error, and divalent YbCl₂ by 0.4, in our tests against measurement. It also puts Yb's filled 4f levels too high, which narrows the gap of a compound of divalent Yb or closes it. r²SCAN puts the magnetic metals Cr, Fe and Co too low in energy beside many of their compounds, so one that has been made can seem unstable, most of all where that element is among its competing phases."], "caution": "The crystal's structure or ground state is in some doubt; see the notes after the results.", "values": {"sites": {"Yb": {"Vzz_1e21_V_per_m2": null}, "Co": {"Vzz_1e21_V_per_m2": 2.6, "asymmetry": 0.0, "Vzz_axis": "along ⟨111⟩", "isotope": "59Co", "quadrupole_coupling_size_MHz": 26.4, "highest_NQR_line_MHz": 5.65}, "Ge1": {"Vzz_1e21_V_per_m2": 0.0}, "Ge2": {"Vzz_1e21_V_per_m2": 15.9, "asymmetry": 0.62, "isotope": "73Ge", "quadrupole_coupling_size_MHz": 75.4, "highest_NQR_line_MHz": 12.2}}}, "structure": {"cell": {"a": 8.7}, "sites": [["Yb", "6c", 0.25, 0, 0.5], ["Co", "8e", 0.25, 0.25, 0.25], ["Ge", "2a", 0, 0, 0], ["Ge", "24k", 0, 0.1525, 0.3011]], "relaxed_in": "r²SCAN", "starting_structure": "a calculated one from the Materials Project"}, "ground_state": {"method": "r²SCAN", "program": "dft", "energy_above_hull_meV_per_atom": 56, "magnetic_order": "none"}, "notes_on_the_results": {"notes": ["In 10²¹ V/m², Vzz comes out as +16.9 (asymmetry 0.00) at Yb. That isn't given as a value, since the f shell may be partly filled, and this calculation can't be relied on for which of its orbitals are filled.", "Among the atoms of Co, Vzz lies along 4 different directions.", "By Löwdin's projections, Co's d orbitals hold 8.01 electrons, and dxy + dx²−y² − (dxz + dyz)/2 − dz² is +0.11, with z along the axis of Vzz. These counts move charge from anions to cations, so they compare only between sites with like neighbours, and to about 0.03 electron. A positive imbalance makes Vzz more positive, but uneven p orbitals, which aren't counted, often outweigh it.", "At Ge2, a coarser mesh of k-points may change the gradient by up to a quarter, or by 0.04 × 10²¹ V/m² where it is small.", "The remaining notes are on the crystal's structure and ground state.", "Spin–orbit coupling takes the ground state's density of states at the Fermi level from 0.60 to 0.89 per eV per atom. So large a change may come from a sharp peak, and is then unreliable."]}, "run_times": {"this_property": ["r²SCAN single point with electric field gradients, 2 runs (40 atoms): 39 s (5×5×5 k-mesh) and 1.7 min (256 k-points) on 16 vCPUs (Intel Xeon).", "r²SCAN single point (40 atoms, 128 k-points): 75 s on 16 vCPUs (Intel Xeon).", "Together these used 58 vCPU-minutes."]}}